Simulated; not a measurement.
{"formula": "Sr6Au5As", "space_group": "Immm", "property": "optical response and colour of a metal", "method": {"name": "r²SCAN", "program": "dft", "known_error": "In our tests on 21 metals, its reflectance near 633 nm missed the measured one by 4 percentage points in the median, but by 19 to 28 in copper, TiN and AuAl₂, and in an earlier test by 38 in VN."}, "notes": ["The spectrum is that of independent particles, without local fields or spin–orbit coupling. The free electrons' damping isn't calculated, but taken as 0.1 eV. The transitions between bands are smeared by 0.1 eV, and their lifetimes, which would smooth peaks and dips, are left out.", "A reflectance is a flat surface's at normal incidence, and the colour is that of its mirror reflection in daylight. They and ε are means over polarisations. The film is free-standing and has that mean ε, and the sunlight is AM1.5G. The sphere is far smaller than the wavelength, and a value for a range is a mean over photon energy. The dip is the lowest clear local minimum from 390 to 750 nm, and its place is only rough.", "r²SCAN puts the filled d bands of Au too high, so any transitions from them begin too low, in a true metal by some tenths of an eV.", "The lowest plasmon is taken as the first energy at which ε₁ rises through zero with an ε₂ under 2, or under 5 if that zero is sharp. The strongest peak of energy loss can lie far higher. Over 8 eV ε₁ often grazes zero, so the plasmon can be many eV wide, and another zero could have counted. Its energy hasn't been tested against measurement."], "values": {"unscreened_plasma_energy_of_free_electrons_eV": 3.21, "least_unscreened_plasma_energy_over_polarisations_eV": 2.61, "polarisation_of_plasmon_and_onset": "along b", "lowest_plasmon_eV": 9.73, "interband_onset_eV": null, "reflectance_percent": {"450 nm": 32, "550 nm": 43, "633 nm": 49, "650 nm": 51}, "permittivity_at_633_nm": {"ε1": -2.7, "ε2": 9.7}, "dip_in_reflectance": {"wavelength_nm": 430, "reflectance_percent": 27}, "interband_ε2": {"0.5 eV": 60, "0.75 eV": 27, "1 eV": 14, "1.25 eV": 12, "1.5 eV": 11, "2 eV": 9.4, "3 eV": 6.3, "5 eV": 5.1}, "plasmonic_quality_−ε1/ε2_at_633_nm": 0.28, "colour_CIELAB": {"L*": 73, "a*": -4, "b*": 14, "C*": 14}, "sunlight_absorbed_by_an_opaque_piece_percent": 47, "daylight_through_a_10_nm_film_percent": 44, "width_of_hyperbolic_range_eV": 0.0, "absorption_of_a_small_sphere_in_water_um2_per_um3": {"400 to 700 nm": 29, "700 to 1350 nm": 10}, "mean_interband_ε2_from_800_to_2500_nm": 21}, "structure": {"cell": {"a": 5.35, "b": 7.63, "c": 16.296}, "sites": [["Sr", "4g", 0, 0.2571, 0], ["Sr", "8l", 0, 0.2464, 0.3366], ["Au", "2b", 0, 0.5, 0.5], ["Au", "4i", 0, 0, 0.1657], ["Au", "4j", 0.5, 0, 0.3225], ["As", "2c", 0.5, 0.5, 0]], "relaxed_in": "r²SCAN", "starting_structure": "a guess, made by putting other elements into a known structure and scaling its cell"}, "ground_state": {"method": "r²SCAN", "program": "dft", "energy_above_hull_meV_per_atom": 63, "magnetic_order": "none"}, "notes_on_the_results": {"notes": ["The free electrons' plasma energy is 3.21 eV (3.2 along a, 3.7 along b and 2.6 along c). The plasmon is given for light polarised along b, where the crystal conducts best. That polarisation's ε₁ first rises through zero at 1.28 eV, but with an ε₂ of 9.8 that is too damped to count as a plasmon. The lowest zero that is sharp, or has little loss, is the plasmon at 9.73 eV.", "Up to 8 eV, the mean ε₂ of the transitions between bands has a local peak of 8.1 at 3.2 eV. For light polarised along b, the ε₂ of the transitions between bands is already over 1 at 0.3 eV, the lowest energy that is looked at, so no onset is given. A clear window, in which it stays under 1 just above the plasmon, is looked for only where the plasmon lies under 5 eV.", "At 633 nm, depending on the polarisation, it reflects 51% along a, 50% along b and 46% along c, a contrast of 5 points.", "Between 0.5 and 5 eV, a small sphere of it in water absorbs with its most prominent peak at 2.63 eV, where its cross-section for each volume is 43 μm² per μm³ and ε is −0.98 + 4.4i for the polarisation that absorbs most. By 5 eV that cross-section has risen further, to 69. The sphere's plasmon needs ε₁ near −3.5 and a small ε₂.", "From 5.05 eV to 5.91 eV, ε₁ is negative for one polarisation and positive for another, and that is the widest of several such stretches. But to count as hyperbolic it has to be larger in size than ε₂ in both, and no such range is 0.05 eV wide. Within that stretch it comes nearest at 5.75 eV, where ε is 0.21 + 3.5i along a, 0.29 + 3.3i along b and −0.31 + 3.8i along c."]}, "run_times": {"this_property": ["r²SCAN single point with independent-particle optics (12 atoms, 200 k-points, 100-point k-mesh for the optics, 208 bands, k·p interpolation between the k-points): 3.0 min on 4 vCPUs (AMD EPYC)."]}}